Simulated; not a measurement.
{"material": "Nb(110) on YB-ended YB₂(11−21) (aluminium diboride structure)", "family": "metal films on ceramics with which they would react", "design": {"metal": "Nb(110)", "substrate": "YB2(11-21):YB"}, "interface": "Nb(110) on YB-ended YB₂(11−21) (aluminium diboride structure)", "metal_structure": "bcc", "model": "A clean film on a clean face, at 0 K. It is strained to a common cell with at least six of its atoms to a layer, and never to a smaller one or a multiple of that, even where the two lattices match, so it usually meets the face at many different sites. The work of adhesion is the work to part them, or twice the metal's surface energy if that is less. The contact angle follows from it by the Young–Dupré equation.", "method": "r²SCAN+rVV10 with PAW at 450 eV, in the DFT code. The learned potential PET-MAD searched for the face's reconstruction and the film's placing, and DFT relaxed the lowest that it found, with the ceramic's lower half held and the film's outer layers rigid. There is no dipole correction. Each material's crystal and surface energy, and an insulator's band edges, were calculated once beforehand, and aren't among this design's timed runs.", "check_against_measurements": {"summary": "This method failed its check. On 45 pairs that would react, changes in the work of adhesion were 1.3 J/m² from those of liquid drops, mostly read at second hand, where 0.45 was allowed and predicting none gives 0.94. Under half of the large changes had the right sign. The drops' works were divided by 0.78, for temperature. A real drop lies on the products of its reaction, while this film lies on the unreacted crystal. The angle was not scored, and the height and any barrier are unchecked.", "properties": {}}, "warnings": ["This face's ending names its highest atoms, or an ionic crystal's highest cation, which needn't make up its whole outer plane."], "work_of_adhesion_J_per_m2": 3.68, "work_to_part_J_per_m2": 3.68, "work_to_part_before_sides_relax_J_per_m2": 4.64, "work_to_part_by_PET_MAD_J_per_m2": 3.35, "contact_angle_degrees": 61, "metal_surface_energy_J_per_m2": 2.48, "ceramic_surface_energy_mean_of_both_faces_J_per_m2": 2.2, "first_layer_above_highest_ceramic_atom_angstrom": 1.73, "first_layer_to_nearest_ceramic_atom": {"Nb–Y": {"least_angstrom": 2.84, "mean_angstrom": 3.21}, "Nb–B": {"least_angstrom": 2.2, "mean_angstrom": 2.41}}, "in_the_top_angstrom_of_a_cell_of_the_bare_face": "2 B and 1 Y", "area_angstrom2": 47.9, "film_principal_strains": [0.0391, -0.0003], "angle_as_laid_between_film_shortest_in_plane_bond_and_face_shortest_repeat_degrees": 15.4, "k_mesh": [5, 3, 1], "crystals": ["YB₂ is indexed in P6/mmm, with a = 3.294 Å, c = 3.857 Å, as DFT relaxed it. It started from the Crystallography Open Database's entry 1510853, which PET-MAD relaxed first."], "structure_relaxed_by_PET_MAD": {"cell_angstrom": [[-3.21, 4.718, 0.0], [-6.936, -4.718, 0.0], [0.0, 0.0, 28.136]], "elements": ["Y", "Y", "B", "B", "B", "B", "Y", "Y", "B", "B", "B", "B", "Y", "Y", "B", "B", "B", "B", "Y", "Y", "B", "B", "B", "B", "Y", "Y", "B", "B", "B", "B", "Y", "Y", "B", "B", "B", "B", "Nb", "Nb", "Nb", "Nb", "Nb", "Nb", "Nb", "Nb", "Nb", "Nb", "Nb", "Nb", "Nb", "Nb", "Nb", "Nb", "Nb", "Nb", "Nb", "Nb", "Nb", "Nb", "Nb", "Nb"], "positions_angstrom": [[-8.169, -2.111, 5.5], [-6.306, 2.607, 5.5], [-1.43, 0.062, 6.445], [-6.502, 0.062, 6.445], [-3.678, 3.37, 6.446], [-5.541, -1.348, 6.446], [-4.01, 0.721, 6.98], [-9.082, 0.721, 6.98], [-1.477, 1.304, 7.788], [-6.55, 1.304, 7.788], [-2.546, 2.871, 7.791], [-4.409, -1.847, 7.791], [-6.959, -1.275, 8.577], [-1.886, -1.275, 8.577], [-9.472, -0.692, 9.304], [-4.399, -0.692, 9.304], [-7.332, -3.838, 9.304], [-5.469, 0.88, 9.304], [-2.924, 1.456, 10.039], [-4.773, -3.254, 10.034], [-8.441, -1.113, 10.795], [-3.369, -1.122, 10.842], [-7.341, -2.672, 10.755], [-5.463, 1.998, 10.851], [-5.871, -0.542, 11.815], [-4.023, 4.146, 11.699], [-3.325, 0.116, 12.252], [-8.469, 0.107, 12.176], [-4.086, 0.975, 13.798], [-6.375, -3.945, 13.467], [-8.543, -2.532, 13.112], [-6.843, 2.177, 13.143], [-6.285, -3.156, 12.014], [-4.369, 1.538, 12.163], [-8.221, -0.086, 13.905], [-2.664, -0.092, 13.885], [-9.014, 1.459, 15.598], [-10.566, 3.874, 15.792], [-12.581, 1.492, 15.767], [-14.255, -0.81, 15.679], [-10.888, -0.669, 15.258], [-15.768, 1.518, 15.762], [-7.34, 1.51, 18.019], [-8.924, 3.876, 18.049], [-10.736, 1.516, 17.99], [-12.487, -0.811, 17.931], [-12.366, 3.902, 17.946], [-14.129, 1.535, 17.966], [-9.036, 1.529, 20.306], [-10.641, 3.888, 20.306], [-12.418, 1.529, 20.306], [-14.195, -0.83, 20.306], [-10.813, -0.83, 20.306], [-15.8, 1.529, 20.306], [-7.345, 1.529, 22.636], [-8.95, 3.888, 22.636], [-10.727, 1.529, 22.636], [-12.504, -0.83, 22.636], [-12.332, 3.888, 22.636], [-14.109, 1.529, 22.636]]}, "structure_relaxed_by_DFT": {"cell_angstrom": [[-3.21, 4.718, 0.0], [-6.936, -4.718, 0.0], [0.0, 0.0, 28.136]], "elements": ["Y", "Y", "B", "B", "B", "B", "Y", "Y", "B", "B", "B", "B", "Y", "Y", "B", "B", "B", "B", "Y", "Y", "B", "B", "B", "B", "Y", "Y", "B", "B", "B", "B", "Y", "Y", "B", "B", "B", "B", "Nb", "Nb", "Nb", "Nb", "Nb", "Nb", "Nb", "Nb", "Nb", "Nb", "Nb", "Nb", "Nb", "Nb", "Nb", "Nb", "Nb", "Nb", "Nb", "Nb", "Nb", "Nb", "Nb", "Nb"], "positions_angstrom": [[-8.169, -2.111, 5.5], [-6.306, 2.607, 5.5], [-1.43, 0.062, 6.445], [-6.502, 0.062, 6.445], [-3.678, 3.37, 6.446], [-5.541, -1.348, 6.446], [-4.01, 0.721, 6.98], [-9.082, 0.721, 6.98], [-1.477, 1.304, 7.788], [-6.55, 1.304, 7.788], [-2.546, 2.871, 7.791], [-4.409, -1.847, 7.791], [-6.959, -1.275, 8.577], [-1.886, -1.275, 8.577], [-9.472, -0.692, 9.304], [-4.399, -0.692, 9.304], [-7.332, -3.838, 9.304], [-5.469, 0.88, 9.304], [-2.938, 1.442, 10.027], [-4.776, -3.257, 10.021], [-8.434, -1.123, 10.769], [-3.366, -1.138, 10.833], [-7.362, -2.69, 10.729], [-5.482, 1.984, 10.843], [-5.885, -0.546, 11.778], [-4.036, 4.128, 11.677], [-3.328, 0.073, 12.256], [-8.494, 0.062, 12.163], [-4.086, 0.949, 13.79], [-6.394, -3.946, 13.45], [-8.575, -2.53, 13.058], [-6.935, 2.143, 13.112], [-6.31, -3.168, 12.005], [-4.351, 1.529, 12.168], [-8.287, -0.108, 13.892], [-2.656, -0.126, 13.878], [-8.985, 1.518, 15.602], [-10.506, 3.906, 15.721], [-12.516, 1.527, 15.718], [-14.232, -0.789, 15.668], [-10.839, -0.654, 15.264], [-15.738, 1.58, 15.744], [-7.326, 1.558, 17.915], [-8.926, 3.924, 17.947], [-10.714, 1.569, 17.895], [-12.461, -0.769, 17.874], [-12.343, 3.942, 17.867], [-14.112, 1.57, 17.885], [-9.026, 1.566, 20.169], [-10.631, 3.925, 20.169], [-12.408, 1.566, 20.169], [-14.185, -0.793, 20.169], [-10.803, -0.793, 20.169], [-15.789, 1.566, 20.169], [-7.335, 1.566, 22.5], [-8.94, 3.925, 22.5], [-10.717, 1.566, 22.5], [-12.494, -0.793, 22.5], [-12.322, 3.925, 22.5], [-14.098, 1.566, 22.5]]}, "notes_on_the_results": {"warnings": ["The ceramic's highest atom, from which the height is taken, is one B that stands 0.32 Å higher than the top of the bare face. It needn't have risen alone.", "By PET-MAD's energies of known phases, these two would react, by 0.30 eV an atom. This is their contact before any new phase has grown."]}, "run_times": ["search of a film's placings with PET-MAD (60 atoms): 35 s on 16 vCPUs (AMD EPYC).", "r²SCAN+rVV10 relaxation of a slab, 5 runs (24 to 60 atoms): 26 to 303 s each on 16 vCPUs (AMD EPYC, Intel Xeon)."]}